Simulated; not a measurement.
{"material": "amorphous SiO₂/largely crystalline HfO₂ with an oxide layer of 75% Ce and 25% V", "family": "dipole layers between amorphous silica and largely crystalline hafnia", "design": {"dopant": "V", "codopant": "Ce", "share": 75}, "added_cations_1e14_per_cm2": {"Ce": 5.44, "V": 1.81}, "method": "Learned potentials made this structure. NEP89 quenched the two films, and PET-MAD relaxed them, and then, with every mass set to 25 u, melted the middle of the stack at 5000 K, held it at 3200 K for 4.5 ps, cooled it to 1400 K in 9 ps and then to 100 K, and relaxed it. r²SCAN at 500 eV (PAW, Γ point, dipole correction) then relaxed it for up to 12 steps, towards 0.12 eV/Å. Atoms tagged 0 stayed where the potentials put them, and those tagged 2 moved as one body. The undoped stacks' and crystalline oxides' values were calculated beforehand in the DFT code, with the same PAW files. A threshold shift is the vacuum step of a blank, which is the same stack with a layer of HfO₂, less this stack's.", "check_against_measurements": "This method missed its check: for six elements, differences between mean shifts were 0.32 V off, where 0.25 was allowed and predicting no change gives 0.44. That supports a large change's direction, and not its size. The other quantities are unchecked. No measured shift was compared for Ce. No measured shift was compared for V.", "limits": "There is no silicon channel, gate metal or fixed charge, and the layer was put at the interface by hand. The potentials have no explicit long-range electrostatics. PET-MAD's energies favour large dipoles more than r²SCAN's do, so it probably exaggerates differences between layers. The slab's free faces can set its gap. The melt's height is fixed by an assumed volume for each oxide, which the added thickness mostly repeats.", "note": "This is one small glass. Its step scatters from glass to glass by 0.6 to 1.2 V, depending on the layer, so only the mean of many is a prediction. A state's shares are as the DFT code divides it among the atoms, and another division would give other shares.", "zero_of_the_shifts": "The blank only adds HfO₂ to HfO₂, which should shift nothing, yet its vacuum step lies 0.26 ± 0.05 V from that of the stack with no layer, for an unknown cause. So the zero of these shifts is unsure by about that much, and those from the blank were mostly more negative than the measured ones.", "threshold_shift_of_all_cells_V": {"mean": -0.461, "standard_error": 0.061, "cells": 122, "mean_from_the_stack_with_no_layer": -0.198}, "r2SCAN": {"vacuum_step_hafnia_less_silica_eV": -2.207, "slab_gap_eV": 1.596, "highest_filled_state_shares": {"O": 0.93, "Si": 0.0, "Hf": 0.04, "Ce": 0.04, "V": 0.0}, "lowest_empty_state_shares": {"O": 0.04, "Si": 0.0, "Hf": 0.0, "Ce": 0.95, "V": 0.0}, "threshold_shift_V": 0.562, "largest_force_left_eV_per_angstrom": 0.091, "dopants": {"Ce": {"effective_coordination_number": 4.76, "oxygen_bond_angstrom": 2.219, "share_of_its_oxygens_on_Si": 0.2, "share_of_its_oxygens_on_Hf": 0.6}, "V": {"effective_coordination_number": 3.73, "oxygen_bond_angstrom": 1.715, "share_of_its_oxygens_on_Si": 0.38, "share_of_its_oxygens_on_Hf": 0.0}}, "Si_O_Si_bridges": 42, "oxygens_on_one_Si": 12, "O_O_bonds": 0}, "structure_from_the_learned_potentials": {"cell_angstrom": [10.5, 10.5, 30.0], "elements": "O O O O O O Si Si Si O O O Si O Si Si Si Si O O O O O Si O O O Si O O Si O O O Si O O O Si O O Si O O O O O Si Si O Si O O O O O Si O O Si O Si O Si Si Si O O Si O O O O Hf Hf O Hf Hf O O Hf O O O Hf O O O O O O O Hf O Hf O O O O O Hf Hf O O O Hf Hf Hf O Hf O Hf O O O Hf O Hf O O O O O Hf O O O O O Hf O O Hf O Hf O O O Hf O O Hf Hf O Ce O O O O Ce O O O Ce Ce O Ce O O V V O O O Ce O O O O", "tags": "1100110000001101000110000111010110110110110000010000101110000101010101111222211212222121212221212122212221121111211212122121111222121111111122121111111111111111111111111", "positions_angstrom": [[1.062, 3.744, 11.434], [3.664, 5.175, 10.934], [2.245, 6.961, 6.162], [9.739, 0.756, 5.375], [0.561, 1.283, 11.144], [6.746, 9.791, 10.522], [4.377, 3.445, 6.943], [8.325, 4.834, 6.724], [2.793, 5.748, 7.09], [3.972, 4.904, 6.311], [1.731, 2.239, 9.014], [9.006, 8.667, 5.703], [4.412, 1.31, 11.49], [2.301, 8.796, 12.733], [6.05, 4.673, 8.952], [8.226, 9.55, 11.061], [5.438, 9.182, 6.78], [8.047, 7.608, 6.5], [8.058, 1.578, 7.146], [3.119, 2.182, 11.138], [3.29, 7.68, 10.637], [2.16, 9.079, 7.913], [0.265, 2.458, 6.952], [9.608, 6.411, 8.735], [4.755, 3.789, 8.504], [6.947, 4.069, 10.111], [3.946, 10.473, 18.449], [9.517, 0.959, 10.981], [3.973, 8.956, 6.104], [0.67, 7.301, 14.495], [6.451, 1.424, 7.024], [9.226, 10.206, 9.926], [5.857, 2.021, 11.228], [10.213, 9.863, 7.583], [9.627, 6.838, 11.625], [3.402, 3.728, 13.237], [1.187, 9.284, 5.505], [5.541, 6.138, 9.515], [4.766, 0.25, 17.07], [9.506, 5.06, 7.836], [9.357, 5.988, 10.267], [3.868, 5.107, 12.548], [5.422, 9.258, 8.423], [1.712, 4.614, 7.562], [3.032, 2.526, 6.83], [6.487, 8.022, 6.373], [5.645, 2.652, 6.312], [3.967, 6.404, 9.887], [9.346, 2.083, 6.286], [3.34, 6.514, 8.403], [2.411, 8.58, 6.377], [6.914, 4.845, 7.571], [4.362, 0.893, 13.033], [8.411, 7.38, 8.109], [1.13, 9.238, 10.115], [8.728, 0.149, 12.2], [1.616, 2.44, 10.648], [0.404, 7.352, 8.506], [8.251, 6.157, 5.787], [1.647, 2.975, 7.584], [6.047, 0.08, 6.22], [1.88, 8.291, 11.215], [5.942, 1.275, 8.557], [7.224, 2.891, 11.163], [10.173, 9.781, 5.962], [5.662, 10.418, 9.484], [8.738, 3.546, 5.802], [4.361, 0.11, 10.404], [0.667, 8.96, 8.526], [7.528, 3.842, 16.276], [0.698, 7.198, 11.56], [8.574, 2.201, 10.574], [1.671, 2.175, 14.268], [2.038, 4.475, 23.092], [9.035, 4.469, 23.098], [0.286, 0.334, 22.8], [0.291, 7.058, 24.194], [7.29, 5.419, 20.047], [5.279, 9.528, 20.964], [7.289, 5.584, 22.813], [7.141, 8.934, 20.38], [7.289, 0.335, 22.807], [5.54, 5.915, 24.625], [0.27, 3.055, 22.609], [3.787, 1.806, 24.193], [9.358, 1.595, 17.472], [2.036, 0.666, 24.61], [1.74, 7.151, 20.516], [5.535, 3.103, 24.578], [2.319, 9.567, 20.974], [2.046, 8.358, 24.556], [3.805, 8.308, 22.605], [0.282, 1.807, 24.192], [10.426, 9.158, 18.457], [3.796, 7.06, 24.193], [9.023, 1.941, 20.438], [9.042, 8.356, 24.57], [7.179, 0.44, 19.76], [2.042, 5.919, 24.616], [2.03, 3.105, 24.559], [5.542, 9.72, 23.089], [0.454, 8.834, 20.411], [9.038, 0.66, 24.618], [3.791, 0.335, 22.799], [5.546, 8.357, 24.568], [7.045, 2.299, 20.571], [3.77, 0.366, 20.297], [5.541, 4.47, 23.101], [0.424, 0.486, 19.893], [3.805, 3.597, 20.303], [7.672, 6.114, 18.225], [5.782, 3.351, 17.246], [5.533, 0.66, 24.616], [9.761, 3.513, 14.731], [1.847, 4.274, 21.036], [7.285, 1.806, 24.2], [3.662, 5.55, 19.755], [9.037, 9.72, 23.091], [7.031, 3.589, 19.031], [9.044, 5.913, 24.622], [3.795, 3.056, 22.612], [5.076, 1.879, 20.561], [3.793, 5.582, 22.808], [9.114, 0.355, 18.945], [1.74, 4.446, 16.038], [5.719, 4.357, 21.014], [0.774, 6.093, 18.195], [9.029, 3.104, 24.576], [7.283, 3.053, 22.615], [2.039, 9.724, 23.085], [9.037, 9.527, 20.983], [0.288, 5.581, 22.807], [3.817, 7.377, 20.325], [2.517, 1.938, 20.371], [0.521, 2.395, 20.54], [9.005, 4.759, 20.951], [0.253, 3.693, 19.074], [4.007, 7.674, 18.401], [0.43, 5.552, 20.104], [6.105, 7.11, 20.246], [0.285, 8.306, 22.608], [7.294, 7.06, 24.2], [3.637, 1.996, 14.463], [7.295, 8.305, 22.61], [2.884, 5.53, 17.296], [9.289, 6.118, 13.048], [9.035, 8.334, 15.589], [5.528, 9.379, 16.61], [9.624, 7.142, 20.037], [1.062, 3.996, 13.627], [5.344, 5.475, 13.033], [2.649, 6.044, 13.182], [5.104, 5.491, 16.838], [5.897, 7.461, 17.173], [9.769, 3.537, 16.755], [5.133, 3.185, 15.28], [6.774, 4.434, 14.282], [7.26, 6.62, 14.941], [3.152, 7.462, 15.452], [2.225, 7.532, 14.059], [8.957, 6.897, 14.759], [7.762, 8.837, 18.476], [3.988, 3.49, 18.3], [5.868, 1.403, 17.359], [9.453, 7.428, 17.746], [7.543, 3.41, 12.647], [8.565, 8.07, 11.543], [3.728, 0.722, 15.948], [9.528, 5.882, 15.978]]}, "structure_after_r2SCAN": {"cell_angstrom": [10.5, 10.5, 30.0], "elements": "O O O O O O Si Si Si O O O Si O Si Si Si Si O O O O O Si O O O Si O O Si O O O Si O O O Si O O Si O O O O O Si Si O Si O O O O O Si O O Si O Si O Si Si Si O O Si O O O O Hf Hf O Hf Hf O O Hf O O O Hf O O O O O O O Hf O Hf O O O O O Hf Hf O O O Hf Hf Hf O Hf O Hf O O O Hf O Hf O O O O O Hf O O O O O Hf O O Hf O Hf O O O Hf O O Hf Hf O Ce O O O O Ce O O O Ce Ce O Ce O O V V O O O Ce O O O O", "tags": "1100110000001101000110000111010110110110110000010000101110000101010101111222211212222121212221212122212221121111211212122121111222121111111122121111111111111111111111111", "positions_angstrom": [[1.167, 3.875, 11.332], [3.728, 5.353, 10.966], [2.245, 6.961, 6.162], [9.739, 0.756, 5.375], [0.651, 1.396, 11.242], [6.804, 9.839, 10.483], [4.377, 3.445, 6.943], [8.325, 4.834, 6.724], [2.793, 5.748, 7.09], [3.972, 4.904, 6.311], [1.731, 2.239, 9.014], [9.006, 8.667, 5.703], [4.488, 1.387, 11.505], [2.361, 9.006, 12.616], [6.05, 4.673, 8.952], [8.308, 9.721, 10.977], [5.438, 9.182, 6.78], [8.047, 7.608, 6.5], [8.058, 1.578, 7.146], [3.214, 2.282, 11.116], [3.346, 7.82, 10.552], [2.16, 9.079, 7.913], [0.265, 2.458, 6.952], [9.608, 6.411, 8.735], [4.755, 3.789, 8.504], [6.944, 4.122, 10.13], [4.157, 10.891, 18.488], [9.596, 1.126, 11.027], [3.973, 8.956, 6.104], [0.726, 7.636, 14.422], [6.451, 1.424, 7.024], [9.253, 10.49, 9.874], [5.964, 2.023, 11.222], [10.213, 9.863, 7.583], [9.708, 6.967, 11.568], [3.535, 3.988, 13.194], [1.187, 9.284, 5.505], [5.578, 6.176, 9.462], [4.922, 0.751, 17.096], [9.506, 5.06, 7.836], [9.405, 6.017, 10.288], [3.979, 5.391, 12.563], [5.422, 9.258, 8.423], [1.712, 4.614, 7.562], [3.032, 2.526, 6.83], [6.487, 8.022, 6.373], [5.645, 2.652, 6.312], [4.024, 6.507, 9.847], [9.346, 2.083, 6.286], [3.34, 6.514, 8.403], [2.411, 8.58, 6.377], [6.914, 4.845, 7.571], [4.417, 1.093, 13.084], [8.411, 7.38, 8.109], [1.079, 9.304, 10.099], [8.788, 0.25, 12.186], [1.7, 2.512, 10.634], [0.404, 7.352, 8.506], [8.251, 6.157, 5.787], [1.647, 2.975, 7.584], [6.047, 0.08, 6.22], [1.931, 8.386, 11.14], [5.942, 1.275, 8.557], [7.261, 2.985, 11.208], [10.173, 9.781, 5.962], [5.669, 10.428, 9.481], [8.738, 3.546, 5.802], [4.411, 0.141, 10.468], [0.667, 8.96, 8.526], [7.638, 4.408, 16.241], [0.808, 7.241, 11.539], [8.702, 2.425, 10.714], [1.795, 2.531, 14.326], [2.17, 5.176, 23.001], [9.168, 5.17, 23.008], [0.419, 1.035, 22.71], [0.424, 7.76, 24.103], [7.405, 6.111, 19.917], [5.427, 10.225, 20.902], [7.422, 6.285, 22.723], [7.274, 9.628, 20.287], [7.422, 1.036, 22.717], [5.673, 6.616, 24.534], [0.403, 3.756, 22.519], [3.92, 2.507, 24.102], [9.446, 2.194, 17.378], [2.169, 1.367, 24.52], [1.892, 7.862, 20.34], [5.667, 3.804, 24.487], [2.438, 10.283, 20.906], [2.179, 9.06, 24.466], [3.938, 9.009, 22.514], [0.415, 2.508, 24.102], [10.623, 9.824, 18.36], [3.928, 7.762, 24.102], [9.161, 2.632, 20.342], [9.174, 9.057, 24.48], [7.307, 1.13, 19.72], [2.174, 6.62, 24.526], [2.162, 3.806, 24.469], [5.674, 10.421, 22.998], [0.601, 9.53, 20.316], [9.17, 1.362, 24.527], [3.923, 1.036, 22.708], [5.678, 9.058, 24.477], [7.192, 3.006, 20.491], [3.912, 1.05, 20.268], [5.673, 5.171, 23.01], [0.558, 1.167, 19.806], [3.938, 4.269, 20.236], [7.719, 6.863, 18.099], [5.875, 3.894, 17.163], [5.665, 1.361, 24.525], [9.84, 4.012, 14.653], [1.97, 4.972, 20.936], [7.418, 2.508, 24.11], [3.805, 6.212, 19.679], [9.169, 10.421, 23.0], [7.147, 4.275, 18.926], [9.177, 6.614, 24.531], [3.928, 3.757, 22.521], [5.218, 2.57, 20.478], [3.926, 6.284, 22.718], [9.233, 0.991, 18.879], [1.747, 4.926, 16.031], [5.862, 5.052, 20.92], [0.904, 6.766, 18.078], [9.161, 3.805, 24.485], [7.416, 3.754, 22.524], [2.172, 10.426, 22.994], [9.175, 10.207, 20.892], [0.42, 6.282, 22.717], [3.992, 8.056, 20.097], [2.65, 2.619, 20.26], [0.651, 3.074, 20.452], [9.113, 5.449, 20.839], [0.395, 4.368, 18.966], [4.162, 8.164, 18.138], [0.567, 6.252, 19.99], [6.209, 7.806, 20.168], [0.418, 9.007, 22.517], [7.426, 7.762, 24.109], [3.777, 2.344, 14.442], [7.428, 9.006, 22.519], [2.944, 6.066, 17.194], [9.305, 6.386, 13.04], [9.15, 8.864, 15.425], [5.728, 9.947, 16.513], [9.744, 7.815, 19.919], [1.139, 4.256, 13.49], [5.432, 5.842, 13.034], [2.747, 6.306, 13.212], [5.181, 5.977, 16.629], [5.97, 7.93, 16.814], [9.92, 4.12, 16.704], [5.291, 3.589, 15.214], [6.976, 4.852, 14.214], [7.357, 7.118, 14.826], [3.24, 7.877, 15.38], [2.29, 7.837, 13.99], [9.075, 7.367, 14.695], [8.0, 9.598, 18.419], [4.087, 4.125, 18.226], [5.965, 1.956, 17.392], [9.581, 8.146, 17.632], [7.476, 3.555, 12.691], [8.738, 8.24, 11.361], [3.82, 1.214, 16.036], [9.559, 6.419, 15.995]]}, "run_times": ["melt and quench of 2 cells with the learned potential PET-MAD, 64 runs (169 atoms): 2,076 to 7,426 s each on 4 vCPUs (AMD EPYC, Intel Xeon).", "r²SCAN relaxation, 126 runs (169 atoms): 527 to 4,284 s each on 16 vCPUs (AMD EPYC, Intel Xeon).", "HSE06 single point, 4 runs (169 atoms): 1,064 to 1,341 s each on 16 vCPUs (AMD EPYC, Intel Xeon).", "r²SCAN relaxation, with no result as it passed its time limit: 21,604 s on 16 vCPUs (Intel Xeon)."]}